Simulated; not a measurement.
{"formula": "Sr2YCu2AlO7", "space_group": "Ima2", "property": "relaxed structure and formation energy", "method": {"name": "r²SCAN", "program": "dft", "known_error": "On oxides and halides in our tests, it missed measured formation enthalpies by 0.07 eV per atom and volumes by 1% on average. Its competing phases and elements may have used any of our builds. Put on one zero, their energies agreed within 0.13 meV per atom in nine of ten, but about one magnetic run in fifty ended in another state."}, "notes": ["A learned potential took the relaxation's first steps, and DFT finished it. No distortion of lower symmetry was looked for, except any that an order of spins or orbitals brings, so the crystal may be unstable against one.", "The hull is built from a list of measured and predicted phases of these elements, in the same method. Most of those were relaxed by a learned potential and then loosely by DFT, which in a few left the potential's cell as it was.", "In our tests the cohesive energies of 22 transition metals missed by 0.4 eV per atom on average, and a compound carries its elements' errors in proportion.", "A label such as O1 counts that element's sites, in the structure's order.", "Our list of phases has no other structure of this formula, so none was compared.", "The relaxed crystal is itself among the listed phases, one from the Materials Project.", "A non-collinear magnetic order, of which none was calculated, may be lower.", "r²SCAN can choose the wrong magnetic order, or give one to a crystal that really has none."], "caution": "Some of these results are doubtful; see the notes after them.", "structure": {"cell": {"a": 22.528, "b": 5.487, "c": 5.359}, "sites": [["Sr", "8c", 0.1528, 0.0173, 0], ["Y", "4a", 0, 0, 0.0027], ["Cu", "8c", 0.0729, -0.0006, 0.5035], ["Al", "4b", 0.25, 0.5742, 0.9665], ["O", "4b", 0.25, 0.6476, 0.6407], ["O", "8c", 0.0626, 0.2451, 0.249], ["O", "8c", 0.0659, 0.7459, 0.2578], ["O", "8c", 0.1799, 0.0514, 0.5239]], "relaxed_in": "r²SCAN", "before_relaxation": {"source": "a calculated one from the Materials Project", "space_group": "Ima2", "cell": {"a": 22.781, "b": 5.544, "c": 5.427}, "sites": [["Sr", "8c", 0.1542, 0.0145, 0], ["Y", "4a", 0, 0, 0.0016], ["Cu", "8c", 0.0729, 0.0001, 0.5042], ["Al", "4b", 0.25, 0.5676, 0.9827], ["O", "4b", 0.25, 0.6584, 0.6633], ["O", "8c", 0.0606, 0.2452, 0.2499], ["O", "8c", 0.0683, 0.746, 0.2584], ["O", "8c", 0.1812, 0.0628, 0.5421]]}}, "values": {"formation_energy_eV_per_atom": -2.587, "energy_above_hull_meV_per_atom": 7, "cohesive_energy_eV_per_atom": 5.59, "band_gap_eV": 0.47, "gap_is_direct": false, "least_direct_gap_eV": 1.21, "density_g_per_cm3": 5.32, "volume_Å3_per_atom": 12.74, "magnetic_order": "antiferromagnetic", "kind_of_order_is_decided_in_this_method": true, "net_moment_μB_per_formula_unit": 0.0, "dimensions_of_bonding": 3, "is_polar": true, "nearest_neighbours_Å": {"Al–O": 1.75, "Cu–O": 1.92, "Y–O": 2.35, "Sr–O": 2.45}, "neighbours": {"Sr": "9 O at 2.45 to 3.18 Å [1 more O at 3.55 Å]", "Y": "8 O at 2.35 to 2.45 Å [YO₈ cube]", "Cu": "5 O (4 at 1.92 to 1.94 and 1 at 2.43 Å) [CuO₅ square pyramid]", "Al": "4 O (2 at 1.75 and 2 at 1.79 Å) [AlO₄ tetrahedron, angles 104 to 129°]", "O1": "2 Al at 1.79 Å (134° apart) and 2 Sr at 2.49 Å", "O2 and O3": "2 Cu at 1.92 to 1.94 Å (166 to 170° apart), 2 Y at 2.35 to 2.45 Å and 2 Sr at 2.73 to 2.82 Å", "O4": "1 Al at 1.75 Å, 1 Cu at 2.43 Å and 4 Sr at 2.45 to 3.18 Å"}, "shortest_distances_of_other_pairs_Å": {"Y–Cu": 3.14, "Sr–Cu": 3.21, "Sr–Al": 3.28, "Cu–Cu": 3.28, "Al–Al": 3.3, "Sr–Y": 3.44, "Sr–Sr": 3.7, "Y–Y": 3.84}, "lowest_mixture_of_other_formulas": [{"formula": "SrCuO2", "space_group": "Cmcm", "share_of_atoms": 0.462, "formation_energy_eV_per_atom": -1.941, "structure_is_from": "the Materials Project"}, {"formula": "SrAl2O4", "space_group": "P2_1", "share_of_atoms": 0.269, "formation_energy_eV_per_atom": -3.323, "structure_is_from": "the Materials Project"}, {"formula": "Y2O3", "space_group": "Ia-3", "share_of_atoms": 0.192, "formation_energy_eV_per_atom": -3.871, "structure_is_from": "the Materials Project"}, {"formula": "CuO", "space_group": "C2/c", "share_of_atoms": 0.077, "formation_energy_eV_per_atom": -0.771, "structure_is_from": "the Materials Project"}], "energy_above_that_mixture_meV_per_atom": 7}, "notes_on_the_results": {"notes": ["Through its 9 O, Sr shares faces with 4 Sr, 1 Y and 4 Cu, edges with 2 Al, and corners with 5 Sr, 4 Y and 2 Al. Through its 8 O, Y shares faces with 2 Sr, edges with 4 Y and 8 Cu, and corners with 8 Sr. Through its 5 O, Cu shares faces with 4 Sr, edges with 4 Y, and corners with 4 Cu (Cu–O–Cu 166 to 170°) and 1 Al. Through its 4 O, Al shares edges with 4 Sr, and corners with 4 Sr, 2 Cu and 2 Al (Al–O–Al 134°).", "The formation energy is relative to fcc Sr (ferromagnetic in r²SCAN, unlike the real metal; the moments lower that metal by about 8 meV per Sr atom), hcp Y (ferromagnetic in r²SCAN, unlike the real metal; the moments lower that metal by about 40 meV per Y atom), fcc Cu, fcc Al and O₂ molecules.", "The band gap is indirect, from a point near k = (0, 0.48, 0) to the zone-boundary point k = (0, 0.5, 0.5). The least direct gap lies at the zone-boundary point k = (0, 0.5, 0.5). Here k is in the reciprocal axes of the conventional cell.", "Without a U, the gap in r²SCAN of a compound with moments on an open d shell can be several times too narrow."]}, "run_times": {"relaxation_and_ground_state": ["The learned potential PET-MAD, first guess at the structure, which DFT may not use (26 atoms): 16 s on 4 vCPUs (AMD EPYC).", "r²SCAN single point, 4 runs (26 atoms): from 41 s (72 k-points, light settings) to 71 s (25 k-points, spin-polarised) on 4 vCPUs (AMD EPYC), summing to 3.6 min.", "r²SCAN single point, 15 runs (spin-polarised): from 19 s (26 atoms, 72 k-points, light settings) to 91 s (52 atoms, 36 k-points, light settings) on 16 vCPUs, summing to 13 min.", "r²SCAN relaxation, 4 runs (26 atoms, spin-polarised): from 46 s (64 k-points, 8 steps) to 1.8 min (147 k-points, 6 steps) on 16 vCPUs (AMD EPYC), summing to 5.2 min.", "r²SCAN single point (26 atoms, 72 k-points, spin-polarised, light settings): 7.5 min on 16 vCPUs (AMD EPYC).", "r²SCAN single point with band energies, 3 runs (26 atoms, 147 k-points, spin-polarised): from 67 s (bands at 30 k-points) to 2.4 min (bands at 155 k-points) on 16 vCPUs (AMD EPYC), summing to 5.0 min.", "Together these used 8.4 vCPU-hours."]}}